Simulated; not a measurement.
{"material": "amorphous La₀.₉Lu₀.₁O₁.₅ on GaN", "family": "amorphous insulators on GaN and silicon carbide", "design": {"channel": "GaN", "host": "La", "guest": "Lu", "share": 0.1, "nitrogen": 0}, "what": "one periodic stack of amorphous La₀.₉Lu₀.₁O₁.₅ and GaN(0001), with two interfaces", "formula": "Ga120La36Lu4H18N120O69", "method": "Quenched from the melt with the learned potential PET-MAD, and partly relaxed in r²SCAN with the channel's inner planes held. The barriers use this stack's line-up, HSE06 edges for the channel, and dielectric-dependent PBE0 edges for the vibrating glass. The channel is two mirrored halves, whose backs are capped with hydrogen and face each other across a gap.", "check_against_measurements": {"summary": "Barriers for holes were compared with 18 photoemission values from three groups, mostly of simple oxides on GaN. A change of insulator within one group's values was 0.63 eV off, against 1.03 eV for predicting no change, but among the metal oxides alone it was hardly better than predicting no change. Barriers for electrons failed the same check (1.6 eV off, no better than no change), and oxynitrides, the interface's own dipole and the other properties are unchecked.", "properties": {"barrier for holes": {"bar": "missed, with an error in a change of 0.63 eV, where 0.5 was allowed and predicting no change gives 1.03", "least_change_taken_as_resolved": "0.65 eV"}}, "failed": {"barrier for electrons": "an error in a change of 1.63 eV, against a bar of 0.50 and 1.60 for predicting no change"}}, "known_limit": "Against 12 measured cases on GaN and SiC, ten of this method's conduction edges were within about 0.8 eV, as often high as low. MgO's was about 3 eV too low, and that of an oxide of Al and Ti 1.5 eV too high. So a change in the barrier for electrons between insulators was no better than predicting none.", "caveats": ["By our own rule, a cell is partly crystallised if its cations' strongest Bragg peak is over half a perfect crystal's. Glassy ones have 0.15 to 0.4 of it, and some lie between.", "The hybrid's gaps of these glasses can miss those of real films by about 2 eV either way. Silica's is 9.9 eV against a measured 8.9 (Afanas'ev and Stesmans, 2000), and MgO's barriers on GaN are 2.3 eV for holes and 0.1 for electrons, against a measured 1.2 and 2.8 (Supardan and colleagues, 2019)."], "against_photoemission": "This very pair wasn't compared. In the check's La₂O₃ on GaN, the barrier for holes is 0.97 eV below one group's measured value. This design may miss by another amount.", "quench_ps": 13.8, "partly_crystallised": false, "strongest_bragg_peak_of_the_cations": 0.267, "barriers_ev": {"electrons": 1.89, "holes": -0.043}, "r2scan_gap_at_one_k_point_ev": 1.71, "largest_force_left_ev_angstrom": 0.121, "structure_from_learned_potential": {"lattice_angstrom": [[9.567, 5.524, 0.0], [-9.567, 5.524, 0.0], [0.0, 0.0, 48.838]], "sites_fractional": [["Ga", 0.9972, 0.4943, 0.5732], ["Ga", 0.1793, 0.8439, 0.575], ["Ga", 0.0025, 1.0, 0.5643], ["Ga", 0.1676, 0.3341, 0.5637], ["Ga", 0.3289, 0.6645, 0.5771], ["Ga", 0.3402, 0.1699, 0.575], ["Ga", 0.5058, 0.5027, 0.5747], ["Ga", 0.671, 0.8305, 0.5737], ["Ga", 0.5126, 0.0045, 0.5794], ["Ga", 0.669, 0.336, 0.5751], ["Ga", 0.8383, 0.6669, 0.576], ["Ga", 0.8487, 0.1637, 0.5747], ["N", 0.1661, 0.6678, 0.5623], ["N", 0.3477, 0.007, 0.5622], ["N", 0.1705, 0.1671, 0.5593], ["N", 0.3363, 0.5023, 0.5613], ["N", 0.5005, 0.8314, 0.5635], ["N", 0.5029, 0.3356, 0.5611], ["N", 0.6728, 0.6659, 0.5611], ["N", 0.8339, 0.9962, 0.5591], ["N", 0.6784, 0.169, 0.5635], ["N", 0.8343, 0.5017, 0.561], ["N", 0.0059, 0.8339, 0.5612], ["N", 0.0015, 0.3328, 0.5586], ["Ga", 0.167, 0.6668, 0.5219], ["Ga", 0.3364, 0.001, 0.522], ["Ga", 0.1694, 0.1665, 0.5186], ["Ga", 0.3375, 0.5044, 0.5204], ["Ga", 0.4995, 0.834, 0.5226], ["Ga", 0.5011, 0.3339, 0.5215], ["Ga", 0.6681, 0.6666, 0.5214], ["Ga", 0.8305, 0.9996, 0.5194], ["Ga", 0.6669, 0.1665, 0.5226], ["Ga", 0.8324, 0.4998, 0.5214], ["Ga", 0.0002, 0.8294, 0.5204], ["Ga", 0.997, 0.3333, 0.5192], ["N", 0.0, 0.5, 0.5082], ["N", 0.1667, 0.8333, 0.5082], ["N", 0.0, 0.0, 0.5082], ["N", 0.1667, 0.3333, 0.5082], ["N", 0.3333, 0.6667, 0.5082], ["N", 0.3333, 0.1667, 0.5082], ["N", 0.5, 0.5, 0.5082], ["N", 0.6667, 0.8333, 0.5082], ["N", 0.5, 0.0, 0.5082], ["N", 0.6667, 0.3333, 0.5082], ["N", 0.8333, 0.6667, 0.5082], ["N", 0.8333, 0.1667, 0.5082], ["Ga", 0.0, 0.5, 0.4681], ["Ga", 0.1667, 0.8333, 0.4681], ["Ga", 0.0, 0.0, 0.4681], ["Ga", 0.1667, 0.3333, 0.4681], ["Ga", 0.3333, 0.6667, 0.4681], ["Ga", 0.3333, 0.1667, 0.4681], ["Ga", 0.5, 0.5, 0.4681], ["Ga", 0.6667, 0.8333, 0.4681], ["Ga", 0.5, 0.0, 0.4681], ["Ga", 0.6667, 0.3333, 0.4681], ["Ga", 0.8333, 0.6667, 0.4681], ["Ga", 0.8333, 0.1667, 0.4681], ["N", 0.1667, 0.6667, 0.455], ["N", 0.3333, 1.0, 0.455], ["N", 0.1667, 0.1667, 0.455], ["N", 0.3333, 0.5, 0.455], ["N", 0.5, 0.8333, 0.455], ["N", 0.5, 0.3333, 0.455], ["N", 0.6667, 0.6667, 0.455], ["N", 0.8333, 1.0, 0.455], ["N", 0.6667, 0.1667, 0.455], ["N", 0.8333, 0.5, 0.455], ["N", 0.0, 0.8333, 0.455], ["N", 1.0, 0.3333, 0.455], ["Ga", 0.1667, 0.6667, 0.415], ["Ga", 0.3333, 1.0, 0.415], ["Ga", 0.1667, 0.1667, 0.415], ["Ga", 0.3333, 0.5, 0.415], ["Ga", 0.5, 0.8333, 0.415], ["Ga", 0.5, 0.3333, 0.415], ["Ga", 0.6667, 0.6667, 0.415], ["Ga", 0.8333, 1.0, 0.415], ["Ga", 0.6667, 0.1667, 0.415], ["Ga", 0.8333, 0.5, 0.415], ["Ga", 0.0, 0.8333, 0.415], ["Ga", 1.0, 0.3333, 0.415], ["N", 0.0, 0.5, 0.4019], ["N", 0.1667, 0.8333, 0.4019], ["N", 0.0, 0.0, 0.4019], ["N", 0.1667, 0.3333, 0.4019], ["N", 0.3333, 0.6667, 0.4019], ["N", 0.3333, 0.1667, 0.4019], ["N", 0.5, 0.5, 0.4019], ["N", 0.6667, 0.8333, 0.4019], ["N", 0.5, 0.0, 0.4019], ["N", 0.6667, 0.3333, 0.4019], ["N", 0.8333, 0.6667, 0.4019], ["N", 0.8333, 0.1667, 0.4019], ["Ga", 0.0, 0.5, 0.3618], ["Ga", 0.1667, 0.8333, 0.3618], ["Ga", 0.0, 0.0, 0.3618], ["Ga", 0.1667, 0.3333, 0.3618], ["Ga", 0.3333, 0.6667, 0.3618], ["Ga", 0.3333, 0.1667, 0.3618], ["Ga", 0.5, 0.5, 0.3618], ["Ga", 0.6667, 0.8333, 0.3618], ["Ga", 0.5, 0.0, 0.3618], ["Ga", 0.6667, 0.3333, 0.3618], ["Ga", 0.8333, 0.6667, 0.3618], ["Ga", 0.8333, 0.1667, 0.3618], ["N", 0.1667, 0.6667, 0.3487], ["N", 0.3333, 1.0, 0.3487], ["N", 0.1667, 0.1667, 0.3487], ["N", 0.3333, 0.5, 0.3487], ["N", 0.5, 0.8333, 0.3487], ["N", 0.5, 0.3333, 0.3487], ["N", 0.6667, 0.6667, 0.3487], ["N", 0.8333, 1.0, 0.3487], ["N", 0.6667, 0.1667, 0.3487], ["N", 0.8333, 0.5, 0.3487], ["N", 0.0, 0.8333, 0.3487], ["N", 1.0, 0.3333, 0.3487], ["H", 0.3333, 1.0, 0.3278], ["H", 0.1667, 0.1667, 0.3278], ["H", 0.3333, 0.5, 0.3278], ["H", 0.5, 0.8333, 0.3278], ["H", 0.6667, 0.6667, 0.3278], ["H", 0.6667, 0.1667, 0.3278], ["H", 0.8333, 0.5, 0.3278], ["H", 0.0, 0.8333, 0.3278], ["H", 1.0, 0.3333, 0.3278], ["Ga", 0.0192, 0.5003, 0.001], ["Ga", 0.1688, 0.8357, 0.0004], ["Ga", 0.0001, 0.0051, 0.9975], ["Ga", 0.1666, 0.3482, 0.0031], ["Ga", 0.3177, 0.6496, 0.0039], ["Ga", 0.3338, 0.1667, 0.9978], ["Ga", 0.4988, 0.4965, 0.001], ["Ga", 0.6579, 0.8248, 0.998], ["Ga", 0.4921, 0.9923, 0.9985], ["Ga", 0.6696, 0.3327, 0.0072], ["Ga", 0.8364, 0.6682, 0.9977], ["Ga", 0.8306, 0.1721, 0.9997], ["N", 0.1649, 0.6714, 0.0158], ["N", 0.3329, 0.0027, 0.013], ["N", 0.1679, 0.1748, 0.011], ["N", 0.3383, 0.4984, 0.0163], ["N", 0.4907, 0.8239, 0.012], ["N", 0.5015, 0.3313, 0.0134], ["N", 0.6684, 0.664, 0.0123], ["N", 0.8272, 0.9989, 0.0106], ["N", 0.6596, 0.16, 0.0133], ["N", 0.8427, 0.5002, 0.0107], ["N", 0.0001, 0.8373, 0.0119], ["N", 0.9945, 0.3285, 0.0155], ["Ga", 0.1666, 0.6681, 0.0548], ["Ga", 0.3336, 0.0005, 0.0528], ["Ga", 0.1667, 0.167, 0.0524], ["Ga", 0.3343, 0.4998, 0.0553], ["Ga", 0.4996, 0.8326, 0.0528], ["Ga", 0.4979, 0.3326, 0.0539], ["Ga", 0.6673, 0.667, 0.0526], ["Ga", 0.8329, 0.9995, 0.052], ["Ga", 0.6656, 0.1636, 0.0539], ["Ga", 0.8366, 0.5027, 0.0534], ["Ga", 0.0003, 0.8343, 0.0524], ["Ga", 0.9989, 0.3323, 0.0547], ["N", 0.0, 0.5, 0.0663], ["N", 0.1667, 0.8333, 0.0663], ["N", 0.0, 0.0, 0.0663], ["N", 0.1667, 0.3333, 0.0663], ["N", 0.3333, 0.6667, 0.0663], ["N", 0.3333, 0.1667, 0.0663], ["N", 0.5, 0.5, 0.0663], ["N", 0.6667, 0.8333, 0.0663], ["N", 0.5, 0.0, 0.0663], ["N", 0.6667, 0.3333, 0.0663], ["N", 0.8333, 0.6667, 0.0663], ["N", 0.8333, 0.1667, 0.0663], ["Ga", 0.0, 0.5, 0.1064], ["Ga", 0.1667, 0.8333, 0.1064], ["Ga", 0.0, 0.0, 0.1064], ["Ga", 0.1667, 0.3333, 0.1064], ["Ga", 0.3333, 0.6667, 0.1064], ["Ga", 0.3333, 0.1667, 0.1064], ["Ga", 0.5, 0.5, 0.1064], ["Ga", 0.6667, 0.8333, 0.1064], ["Ga", 0.5, 0.0, 0.1064], ["Ga", 0.6667, 0.3333, 0.1064], ["Ga", 0.8333, 0.6667, 0.1064], ["Ga", 0.8333, 0.1667, 0.1064], ["N", 0.1667, 0.6667, 0.1195], ["N", 0.3333, 1.0, 0.1195], ["N", 0.1667, 0.1667, 0.1195], ["N", 0.3333, 0.5, 0.1195], ["N", 0.5, 0.8333, 0.1195], ["N", 0.5, 0.3333, 0.1195], ["N", 0.6667, 0.6667, 0.1195], ["N", 0.8333, 1.0, 0.1195], ["N", 0.6667, 0.1667, 0.1195], ["N", 0.8333, 0.5, 0.1195], ["N", 0.0, 0.8333, 0.1195], ["N", 1.0, 0.3333, 0.1195], ["Ga", 0.1667, 0.6667, 0.1595], ["Ga", 0.3333, 1.0, 0.1595], ["Ga", 0.1667, 0.1667, 0.1595], ["Ga", 0.3333, 0.5, 0.1595], ["Ga", 0.5, 0.8333, 0.1595], ["Ga", 0.5, 0.3333, 0.1595], ["Ga", 0.6667, 0.6667, 0.1595], ["Ga", 0.8333, 1.0, 0.1595], ["Ga", 0.6667, 0.1667, 0.1595], ["Ga", 0.8333, 0.5, 0.1595], ["Ga", 0.0, 0.8333, 0.1595], ["Ga", 1.0, 0.3333, 0.1595], ["N", 0.0, 0.5, 0.1726], ["N", 0.1667, 0.8333, 0.1726], ["N", 0.0, 0.0, 0.1726], ["N", 0.1667, 0.3333, 0.1726], ["N", 0.3333, 0.6667, 0.1726], ["N", 0.3333, 0.1667, 0.1726], ["N", 0.5, 0.5, 0.1726], ["N", 0.6667, 0.8333, 0.1726], ["N", 0.5, 0.0, 0.1726], ["N", 0.6667, 0.3333, 0.1726], ["N", 0.8333, 0.6667, 0.1726], ["N", 0.8333, 0.1667, 0.1726], ["Ga", 0.0, 0.5, 0.2127], ["Ga", 0.1667, 0.8333, 0.2127], ["Ga", 0.0, 0.0, 0.2127], ["Ga", 0.1667, 0.3333, 0.2127], ["Ga", 0.3333, 0.6667, 0.2127], ["Ga", 0.3333, 0.1667, 0.2127], ["Ga", 0.5, 0.5, 0.2127], ["Ga", 0.6667, 0.8333, 0.2127], ["Ga", 0.5, 0.0, 0.2127], ["Ga", 0.6667, 0.3333, 0.2127], ["Ga", 0.8333, 0.6667, 0.2127], ["Ga", 0.8333, 0.1667, 0.2127], ["N", 0.1667, 0.6667, 0.2258], ["N", 0.3333, 1.0, 0.2258], ["N", 0.1667, 0.1667, 0.2258], ["N", 0.3333, 0.5, 0.2258], ["N", 0.5, 0.8333, 0.2258], ["N", 0.5, 0.3333, 0.2258], ["N", 0.6667, 0.6667, 0.2258], ["N", 0.8333, 1.0, 0.2258], ["N", 0.6667, 0.1667, 0.2258], ["N", 0.8333, 0.5, 0.2258], ["N", 0.0, 0.8333, 0.2258], ["N", 1.0, 0.3333, 0.2258], ["H", 0.3333, 1.0, 0.2467], ["H", 0.1667, 0.1667, 0.2467], ["H", 0.3333, 0.5, 0.2467], ["H", 0.5, 0.8333, 0.2467], ["H", 0.6667, 0.6667, 0.2467], ["H", 0.6667, 0.1667, 0.2467], ["H", 0.8333, 0.5, 0.2467], ["H", 0.0, 0.8333, 0.2467], ["H", 1.0, 0.3333, 0.2467], ["Lu", 0.0508, 0.1654, 0.6889], ["O", 0.2197, 0.2805, 0.7214], ["O", 0.1359, 0.3935, 0.7693], ["La", 0.79, 0.2543, 0.6325], ["O", 0.8114, 0.0944, 0.7629], ["O", 0.496, 0.5179, 0.6116], ["O", 0.0614, 0.0957, 0.7871], ["O", 0.2215, 0.2685, 0.85], ["O", 0.8613, 0.439, 0.7337], ["O", 0.0047, 0.0141, 0.9597], ["La", 0.3675, 0.7691, 0.8127], ["La", 0.3829, 0.8554, 0.7279], ["O", 0.5269, 0.3935, 0.7261], ["O", 0.6035, 0.9811, 0.7079], ["La", 0.6932, 0.5899, 0.8101], ["O", 0.0303, 0.2565, 0.9169], ["La", 0.3463, 0.1744, 0.7411], ["La", 0.9267, 0.9351, 0.6338], ["O", 0.3055, 0.1853, 0.6103], ["O", 0.6912, 0.3777, 0.8203], ["O", 0.9106, 0.1581, 0.6096], ["O", 0.9708, 0.4516, 0.6095], ["La", 0.2757, 0.0994, 0.8679], ["O", 0.8525, 0.3407, 0.8735], ["La", 0.0768, 0.5947, 0.7628], ["La", 0.654, 0.5112, 0.6426], ["O", 0.4995, 0.0996, 0.7585], ["O", 0.3702, 0.2491, 0.9046], ["O", 0.8109, 0.0083, 0.8594], ["La", 0.5838, 0.999, 0.8706], ["O", 0.9072, 0.6201, 0.8554], ["O", 0.1536, 0.6752, 0.7132], ["La", 0.3725, 0.5349, 0.8654], ["O", 0.3603, 0.9208, 0.9047], ["O", 0.8467, 0.9929, 0.6694], ["La", 0.7145, 0.1816, 0.7349], ["O", 0.3337, 0.7131, 0.7665], ["O", 0.8113, 0.8249, 0.9136], ["La", 0.9431, 0.4598, 0.8285], ["O", 0.1285, 0.6747, 0.8092], ["La", 0.3264, 0.7593, 0.9383], ["O", 0.8621, 0.6786, 0.6137], ["La", 0.818, 0.0281, 0.8086], ["O", 0.4584, 0.4725, 0.9646], ["La", 0.3952, 0.5326, 0.763], ["Lu", 0.7353, 0.5418, 0.7421], ["La", 0.6749, 0.4008, 0.8726], ["O", 0.864, 0.4535, 0.6612], ["O", 0.9758, 0.2591, 0.821], ["La", 0.026, 0.8397, 0.9353], ["O", 0.3654, 0.2934, 0.784], ["O", 0.1695, 0.3944, 0.6711], ["La", 0.9993, 0.2416, 0.8698], ["O", 0.8357, 0.6647, 0.9601], ["O", 0.1793, 0.8096, 0.9636], ["La", 0.2628, 0.357, 0.6302], ["O", 0.9346, 0.2388, 0.712], ["O", 0.6305, 0.6215, 0.7682], ["O", 0.5468, 0.0109, 0.6168], ["O", 0.1867, 0.8686, 0.6119], ["O", 0.171, 0.504, 0.9759], ["La", 0.0116, 0.4585, 0.6956], ["La", 0.5016, 0.1575, 0.808], ["La", 0.07, 0.8744, 0.7963], ["O", 0.8115, 0.6941, 0.7125], ["Lu", 0.1947, 0.303, 0.807], ["O", 0.091, 0.6359, 0.9164], ["O", 0.5919, 0.6739, 0.6667], ["O", 0.1623, 0.8616, 0.755], ["O", 0.6381, 0.8081, 0.9603], ["O", 0.6886, 0.1051, 0.9115], ["La", 0.7137, 0.8419, 0.7067], ["O", 0.3031, 0.0188, 0.7005], ["La", 0.2664, 0.3191, 0.9364], ["O", 0.4289, 0.3501, 0.6591], ["La", 0.6279, 0.6194, 0.9347], ["O", 0.4854, 0.9766, 0.9612], ["O", 0.3753, 0.5491, 0.8121], ["La", 0.299, 0.0588, 0.6502], ["O", 0.8389, 0.2253, 0.9637], ["La", 0.4987, 0.1476, 0.9307], ["O", 0.2754, 0.9843, 0.8239], ["O", 0.9907, 0.0106, 0.7209], ["La", 0.0548, 0.6612, 0.6341], ["La", 0.4051, 0.4708, 0.6962], ["O", 0.7045, 0.8399, 0.6106], ["O", 0.343, 0.1729, 0.9605], ["La", 0.1528, 0.7189, 0.8739], ["La", 0.8069, 0.0242, 0.938], ["O", 0.4026, 0.7637, 0.8602], ["O", 0.6956, 0.3911, 0.9199], ["O", 0.134, 0.128, 0.6523], ["O", 0.138, 0.5028, 0.8594], ["Lu", 0.026, 0.185, 0.7502], ["O", 0.8828, 0.6184, 0.7794], ["O", 0.6189, 0.5844, 0.8607], ["O", 0.6612, 0.34, 0.6127], ["O", 0.5824, 0.998, 0.8184], ["La", 0.9045, 0.3864, 0.9253], ["La", 0.8457, 0.8052, 0.8673], ["O", 0.8516, 0.8303, 0.8175], ["O", 0.3925, 0.5537, 0.9134], ["O", 0.4652, 0.6754, 0.7201], ["O", 0.0612, 0.8432, 0.6611], ["La", 0.0582, 0.842, 0.71], ["La", 0.5217, 0.7919, 0.6364], ["O", 0.0782, 0.8952, 0.8846], ["O", 0.3111, 0.6474, 0.6147], ["O", 0.5119, 0.1651, 0.86]]}, "structure_after_r2scan": {"lattice_angstrom": [[9.567, 5.524, 0.0], [-9.567, 5.524, 0.0], [0.0, 0.0, 48.838]], "sites_fractional": [["Ga", 0.9965, 0.4942, 0.5739], ["Ga", 0.179, 0.8433, 0.576], ["Ga", 0.0019, 0.0003, 0.5655], ["Ga", 0.1661, 0.3331, 0.5647], ["Ga", 0.328, 0.6638, 0.5775], ["Ga", 0.3385, 0.1697, 0.5755], ["Ga", 0.5039, 0.5015, 0.5752], ["Ga", 0.669, 0.8296, 0.5741], ["Ga", 0.5112, 0.0044, 0.5798], ["Ga", 0.6675, 0.3353, 0.5755], ["Ga", 0.836, 0.6662, 0.5763], ["Ga", 0.8466, 0.1628, 0.5748], ["N", 0.1653, 0.6674, 0.5624], ["N", 0.3461, 0.0068, 0.5624], ["N", 0.1693, 0.1668, 0.5591], ["N", 0.3348, 0.5014, 0.5613], ["N", 0.4992, 0.8313, 0.5634], ["N", 0.5017, 0.3349, 0.5612], ["N", 0.671, 0.6652, 0.5611], ["N", 0.8329, 0.9953, 0.5592], ["N", 0.677, 0.1686, 0.5634], ["N", 0.8335, 0.5012, 0.5612], ["N", 0.0055, 0.834, 0.5616], ["N", 0.0005, 0.3326, 0.5589], ["Ga", 0.1669, 0.6668, 0.5224], ["Ga", 0.3365, 0.001, 0.5226], ["Ga", 0.1691, 0.1665, 0.519], ["Ga", 0.3371, 0.5041, 0.5209], ["Ga", 0.4992, 0.834, 0.523], ["Ga", 0.501, 0.3339, 0.5218], ["Ga", 0.6679, 0.6665, 0.5217], ["Ga", 0.8307, 0.9994, 0.5199], ["Ga", 0.6667, 0.1664, 0.523], ["Ga", 0.8323, 0.4998, 0.5218], ["Ga", 0.0003, 0.8296, 0.521], ["Ga", 0.9972, 0.3334, 0.5197], ["N", 0.0, 0.5, 0.5082], ["N", 0.1667, 0.8333, 0.5082], ["N", 0.0, 0.0, 0.5082], ["N", 0.1667, 0.3333, 0.5082], ["N", 0.3333, 0.6667, 0.5082], ["N", 0.3333, 0.1667, 0.5082], ["N", 0.5, 0.5, 0.5082], ["N", 0.6667, 0.8333, 0.5082], ["N", 0.5, 0.0, 0.5082], ["N", 0.6667, 0.3333, 0.5082], ["N", 0.8333, 0.6667, 0.5082], ["N", 0.8333, 0.1667, 0.5082], ["Ga", 0.0, 0.5, 0.4681], ["Ga", 0.1667, 0.8333, 0.4681], ["Ga", 0.0, 0.0, 0.4681], ["Ga", 0.1667, 0.3333, 0.4681], ["Ga", 0.3333, 0.6667, 0.4681], ["Ga", 0.3333, 0.1667, 0.4681], ["Ga", 0.5, 0.5, 0.4681], ["Ga", 0.6667, 0.8333, 0.4681], ["Ga", 0.5, 0.0, 0.4681], ["Ga", 0.6667, 0.3333, 0.4681], ["Ga", 0.8333, 0.6667, 0.4681], ["Ga", 0.8333, 0.1667, 0.4681], ["N", 0.1667, 0.6667, 0.455], ["N", 0.3333, 1.0, 0.455], ["N", 0.1667, 0.1667, 0.455], ["N", 0.3333, 0.5, 0.455], ["N", 0.5, 0.8333, 0.455], ["N", 0.5, 0.3333, 0.455], ["N", 0.6667, 0.6667, 0.455], ["N", 0.8333, 1.0, 0.455], ["N", 0.6667, 0.1667, 0.455], ["N", 0.8333, 0.5, 0.455], ["N", 0.0, 0.8333, 0.455], ["N", 1.0, 0.3333, 0.455], ["Ga", 0.1667, 0.6667, 0.415], ["Ga", 0.3333, 1.0, 0.415], ["Ga", 0.1667, 0.1667, 0.415], ["Ga", 0.3333, 0.5, 0.415], ["Ga", 0.5, 0.8333, 0.415], ["Ga", 0.5, 0.3333, 0.415], ["Ga", 0.6667, 0.6667, 0.415], ["Ga", 0.8333, 1.0, 0.415], ["Ga", 0.6667, 0.1667, 0.415], ["Ga", 0.8333, 0.5, 0.415], ["Ga", 0.0, 0.8333, 0.415], ["Ga", 1.0, 0.3333, 0.415], ["N", 0.0, 0.5, 0.4019], ["N", 0.1667, 0.8333, 0.4019], ["N", 0.0, 0.0, 0.4019], ["N", 0.1667, 0.3333, 0.4019], ["N", 0.3333, 0.6667, 0.4019], ["N", 0.3333, 0.1667, 0.4019], ["N", 0.5, 0.5, 0.4019], ["N", 0.6667, 0.8333, 0.4019], ["N", 0.5, 0.0, 0.4019], ["N", 0.6667, 0.3333, 0.4019], ["N", 0.8333, 0.6667, 0.4019], ["N", 0.8333, 0.1667, 0.4019], ["Ga", 0.0, 0.5, 0.3618], ["Ga", 0.1667, 0.8333, 0.3618], ["Ga", 0.0, 0.0, 0.3618], ["Ga", 0.1667, 0.3333, 0.3618], ["Ga", 0.3333, 0.6667, 0.3618], ["Ga", 0.3333, 0.1667, 0.3618], ["Ga", 0.5, 0.5, 0.3618], ["Ga", 0.6667, 0.8333, 0.3618], ["Ga", 0.5, 0.0, 0.3618], ["Ga", 0.6667, 0.3333, 0.3618], ["Ga", 0.8333, 0.6667, 0.3618], ["Ga", 0.8333, 0.1667, 0.3618], ["N", 0.1667, 0.6667, 0.3487], ["N", 0.3333, 1.0, 0.3487], ["N", 0.1667, 0.1667, 0.3487], ["N", 0.3333, 0.5, 0.3487], ["N", 0.5, 0.8333, 0.3487], ["N", 0.5, 0.3333, 0.3487], ["N", 0.6667, 0.6667, 0.3487], ["N", 0.8333, 1.0, 0.3487], ["N", 0.6667, 0.1667, 0.3487], ["N", 0.8333, 0.5, 0.3487], ["N", 0.0, 0.8333, 0.3487], ["N", 1.0, 0.3333, 0.3487], ["H", 0.3333, 1.0, 0.3278], ["H", 0.1667, 0.1667, 0.3278], ["H", 0.3333, 0.5, 0.3278], ["H", 0.5, 0.8333, 0.3278], ["H", 0.6667, 0.6667, 0.3278], ["H", 0.6667, 0.1667, 0.3278], ["H", 0.8333, 0.5, 0.3278], ["H", 0.0, 0.8333, 0.3278], ["H", 1.0, 0.3333, 0.3278], ["Ga", 0.0185, 0.5002, 0.0008], ["Ga", 0.1676, 0.8349, 0.0003], ["Ga", 0.9994, 0.0048, 0.9974], ["Ga", 0.1667, 0.3492, 0.0028], ["Ga", 0.3173, 0.6494, 0.0033], ["Ga", 0.3327, 0.1668, 0.9976], ["Ga", 0.4982, 0.4971, 0.0009], ["Ga", 0.6576, 0.8256, 0.9978], ["Ga", 0.4904, 0.9917, 0.9982], ["Ga", 0.6693, 0.3323, 0.0061], ["Ga", 0.8352, 0.6683, 0.9977], ["Ga", 0.8305, 0.1727, 0.9996], ["N", 0.1647, 0.6708, 0.0158], ["N", 0.3318, 0.0026, 0.0132], ["N", 0.1671, 0.175, 0.0112], ["N", 0.3378, 0.4988, 0.0164], ["N", 0.4902, 0.8239, 0.0122], ["N", 0.5017, 0.3316, 0.0134], ["N", 0.6678, 0.6646, 0.0126], ["N", 0.827, 0.9995, 0.011], ["N", 0.6588, 0.16, 0.0133], ["N", 0.8421, 0.5002, 0.011], ["N", 0.9993, 0.8371, 0.0121], ["N", 0.9947, 0.3291, 0.0156], ["Ga", 0.1665, 0.668, 0.0545], ["Ga", 0.3335, 0.0006, 0.0525], ["Ga", 0.1666, 0.1672, 0.052], ["Ga", 0.3342, 0.5, 0.055], ["Ga", 0.4993, 0.8324, 0.0524], ["Ga", 0.4982, 0.3326, 0.0535], ["Ga", 0.6672, 0.6672, 0.0523], ["Ga", 0.8327, 0.9995, 0.0516], ["Ga", 0.6653, 0.1637, 0.0534], ["Ga", 0.8366, 0.5025, 0.0528], ["Ga", 0.0001, 0.8344, 0.0521], ["Ga", 0.999, 0.3324, 0.0544], ["N", 0.0, 0.5, 0.0663], ["N", 0.1667, 0.8333, 0.0663], ["N", 0.0, 0.0, 0.0663], ["N", 0.1667, 0.3333, 0.0663], ["N", 0.3333, 0.6667, 0.0663], ["N", 0.3333, 0.1667, 0.0663], ["N", 0.5, 0.5, 0.0663], ["N", 0.6667, 0.8333, 0.0663], ["N", 0.5, 0.0, 0.0663], ["N", 0.6667, 0.3333, 0.0663], ["N", 0.8333, 0.6667, 0.0663], ["N", 0.8333, 0.1667, 0.0663], ["Ga", 0.0, 0.5, 0.1064], ["Ga", 0.1667, 0.8333, 0.1064], ["Ga", 0.0, 0.0, 0.1064], ["Ga", 0.1667, 0.3333, 0.1064], ["Ga", 0.3333, 0.6667, 0.1064], ["Ga", 0.3333, 0.1667, 0.1064], ["Ga", 0.5, 0.5, 0.1064], ["Ga", 0.6667, 0.8333, 0.1064], ["Ga", 0.5, 0.0, 0.1064], ["Ga", 0.6667, 0.3333, 0.1064], ["Ga", 0.8333, 0.6667, 0.1064], ["Ga", 0.8333, 0.1667, 0.1064], ["N", 0.1667, 0.6667, 0.1195], ["N", 0.3333, 1.0, 0.1195], ["N", 0.1667, 0.1667, 0.1195], ["N", 0.3333, 0.5, 0.1195], ["N", 0.5, 0.8333, 0.1195], ["N", 0.5, 0.3333, 0.1195], ["N", 0.6667, 0.6667, 0.1195], ["N", 0.8333, 1.0, 0.1195], ["N", 0.6667, 0.1667, 0.1195], ["N", 0.8333, 0.5, 0.1195], ["N", 0.0, 0.8333, 0.1195], ["N", 1.0, 0.3333, 0.1195], ["Ga", 0.1667, 0.6667, 0.1595], ["Ga", 0.3333, 1.0, 0.1595], ["Ga", 0.1667, 0.1667, 0.1595], ["Ga", 0.3333, 0.5, 0.1595], ["Ga", 0.5, 0.8333, 0.1595], ["Ga", 0.5, 0.3333, 0.1595], ["Ga", 0.6667, 0.6667, 0.1595], ["Ga", 0.8333, 1.0, 0.1595], ["Ga", 0.6667, 0.1667, 0.1595], ["Ga", 0.8333, 0.5, 0.1595], ["Ga", 0.0, 0.8333, 0.1595], ["Ga", 1.0, 0.3333, 0.1595], ["N", 0.0, 0.5, 0.1726], ["N", 0.1667, 0.8333, 0.1726], ["N", 0.0, 0.0, 0.1726], ["N", 0.1667, 0.3333, 0.1726], ["N", 0.3333, 0.6667, 0.1726], ["N", 0.3333, 0.1667, 0.1726], ["N", 0.5, 0.5, 0.1726], ["N", 0.6667, 0.8333, 0.1726], ["N", 0.5, 0.0, 0.1726], ["N", 0.6667, 0.3333, 0.1726], ["N", 0.8333, 0.6667, 0.1726], ["N", 0.8333, 0.1667, 0.1726], ["Ga", 0.0, 0.5, 0.2127], ["Ga", 0.1667, 0.8333, 0.2127], ["Ga", 0.0, 0.0, 0.2127], ["Ga", 0.1667, 0.3333, 0.2127], ["Ga", 0.3333, 0.6667, 0.2127], ["Ga", 0.3333, 0.1667, 0.2127], ["Ga", 0.5, 0.5, 0.2127], ["Ga", 0.6667, 0.8333, 0.2127], ["Ga", 0.5, 0.0, 0.2127], ["Ga", 0.6667, 0.3333, 0.2127], ["Ga", 0.8333, 0.6667, 0.2127], ["Ga", 0.8333, 0.1667, 0.2127], ["N", 0.1667, 0.6667, 0.2258], ["N", 0.3333, 1.0, 0.2258], ["N", 0.1667, 0.1667, 0.2258], ["N", 0.3333, 0.5, 0.2258], ["N", 0.5, 0.8333, 0.2258], ["N", 0.5, 0.3333, 0.2258], ["N", 0.6667, 0.6667, 0.2258], ["N", 0.8333, 1.0, 0.2258], ["N", 0.6667, 0.1667, 0.2258], ["N", 0.8333, 0.5, 0.2258], ["N", 0.0, 0.8333, 0.2258], ["N", 1.0, 0.3333, 0.2258], ["H", 0.3333, 1.0, 0.2467], ["H", 0.1667, 0.1667, 0.2467], ["H", 0.3333, 0.5, 0.2467], ["H", 0.5, 0.8333, 0.2467], ["H", 0.6667, 0.6667, 0.2467], ["H", 0.6667, 0.1667, 0.2467], ["H", 0.8333, 0.5, 0.2467], ["H", 0.0, 0.8333, 0.2467], ["H", 1.0, 0.3333, 0.2467], ["Lu", 0.0431, 0.1669, 0.6895], ["O", 0.2118, 0.2805, 0.7224], ["O", 0.1281, 0.3919, 0.7707], ["La", 0.786, 0.2513, 0.633], ["O", 0.8028, 0.0963, 0.7632], ["O", 0.4934, 0.516, 0.6119], ["O", 0.0542, 0.0939, 0.7872], ["O", 0.2159, 0.2684, 0.8506], ["O", 0.851, 0.437, 0.7337], ["O", 0.0034, 0.0128, 0.96], ["La", 0.3588, 0.7672, 0.8128], ["La", 0.3735, 0.855, 0.7287], ["O", 0.5171, 0.3933, 0.7274], ["O", 0.593, 0.98, 0.7079], ["La", 0.6854, 0.5873, 0.81], ["O", 0.0247, 0.2521, 0.9175], ["La", 0.3345, 0.169, 0.7421], ["La", 0.92, 0.9353, 0.6348], ["O", 0.2959, 0.1833, 0.6101], ["O", 0.6839, 0.3752, 0.8207], ["O", 0.9093, 0.1577, 0.6094], ["O", 0.9715, 0.4522, 0.61], ["La", 0.2693, 0.097, 0.8679], ["O", 0.8453, 0.3378, 0.8743], ["La", 0.0674, 0.5858, 0.763], ["La", 0.6485, 0.5085, 0.6436], ["O", 0.4909, 0.0968, 0.7586], ["O", 0.3667, 0.2502, 0.9047], ["O", 0.8033, 0.0052, 0.8598], ["La", 0.5787, 0.9978, 0.8699], ["O", 0.8999, 0.6169, 0.8557], ["O", 0.1415, 0.6728, 0.714], ["La", 0.3683, 0.5344, 0.8652], ["O", 0.3527, 0.9208, 0.9052], ["O", 0.838, 0.996, 0.6693], ["La", 0.7046, 0.1807, 0.7347], ["O", 0.3233, 0.7091, 0.7668], ["O", 0.8076, 0.8232, 0.9142], ["La", 0.9345, 0.4546, 0.8282], ["O", 0.1185, 0.6709, 0.8093], ["La", 0.3225, 0.7573, 0.9369], ["O", 0.8566, 0.6768, 0.6138], ["La", 0.8092, 0.024, 0.8085], ["O", 0.4561, 0.4742, 0.965], ["La", 0.3891, 0.5327, 0.7631], ["Lu", 0.727, 0.5417, 0.7421], ["La", 0.667, 0.3988, 0.8728], ["O", 0.8504, 0.4493, 0.6609], ["O", 0.9678, 0.2544, 0.8216], ["La", 0.022, 0.8352, 0.9347], ["O", 0.3604, 0.2827, 0.7861], ["O", 0.1644, 0.3943, 0.6713], ["La", 0.9928, 0.2385, 0.8698], ["O", 0.831, 0.6614, 0.9605], ["O", 0.1739, 0.8056, 0.964], ["La", 0.258, 0.3582, 0.631], ["O", 0.9267, 0.2408, 0.7123], ["O", 0.6238, 0.6226, 0.7683], ["O", 0.5456, 0.0128, 0.6169], ["O", 0.1887, 0.8654, 0.6128], ["O", 0.1719, 0.5037, 0.9762], ["La", 0.0006, 0.4579, 0.6958], ["La", 0.4922, 0.1558, 0.808], ["La", 0.0632, 0.8712, 0.7963], ["O", 0.803, 0.6941, 0.7127], ["Lu", 0.1889, 0.2995, 0.8075], ["O", 0.0848, 0.6364, 0.9165], ["O", 0.5868, 0.6727, 0.6665], ["O", 0.1654, 0.8762, 0.7547], ["O", 0.6379, 0.809, 0.9606], ["O", 0.6809, 0.0999, 0.912], ["La", 0.705, 0.8423, 0.7073], ["O", 0.2953, 0.0172, 0.6995], ["La", 0.2633, 0.3201, 0.9356], ["O", 0.4232, 0.345, 0.6595], ["La", 0.6235, 0.6187, 0.934], ["O", 0.4818, 0.975, 0.9614], ["O", 0.3716, 0.5462, 0.8126], ["La", 0.2894, 0.0579, 0.6511], ["O", 0.8382, 0.2285, 0.9641], ["La", 0.4945, 0.1455, 0.93], ["O", 0.2672, 0.9758, 0.825], ["O", 0.9808, 0.0103, 0.7211], ["La", 0.0448, 0.6601, 0.635], ["La", 0.3987, 0.4683, 0.697], ["O", 0.6997, 0.8399, 0.6107], ["O", 0.3408, 0.173, 0.9608], ["La", 0.1445, 0.716, 0.873], ["La", 0.8075, 0.0252, 0.937], ["O", 0.3962, 0.7616, 0.8607], ["O", 0.6907, 0.3898, 0.9206], ["O", 0.1262, 0.1291, 0.6527], ["O", 0.1307, 0.5002, 0.8597], ["Lu", 0.0165, 0.184, 0.7508], ["O", 0.8773, 0.6188, 0.7789], ["O", 0.614, 0.5851, 0.8619], ["O", 0.6579, 0.3377, 0.6128], ["O", 0.5749, 0.9953, 0.8186], ["La", 0.9005, 0.3878, 0.9245], ["La", 0.8394, 0.804, 0.8673], ["O", 0.8444, 0.8277, 0.8179], ["O", 0.3872, 0.5561, 0.9143], ["O", 0.4597, 0.6759, 0.7201], ["O", 0.0504, 0.8419, 0.6612], ["La", 0.05, 0.8432, 0.7107], ["La", 0.5183, 0.7917, 0.6372], ["O", 0.072, 0.8947, 0.8853], ["O", 0.3103, 0.6442, 0.6148], ["O", 0.505, 0.1638, 0.8606]]}, "definitions": "The barrier for holes is the channel's valence edge less the insulator's, and that for electrons is the insulator's conduction edge less the channel's. By our own rule, the glass's valence edge passes over one filled level for every 20 anions, which in oxides usually puts it 0.2 to 0.7 eV under the highest, and with nitrogen can put it further. Its conduction edge passes over up to as many empty levels that are spread over fewer than ten atoms.", "run_times": ["r²SCAN and HSE06 on the channel's crystal (4 atoms): 11 s on 16 vCPUs (Intel Xeon).", "melt, quench and vibrations of the glass with PET-MAD, 6 runs (95 atoms): 823 to 1,118 s each on 4 vCPUs (AMD EPYC, Intel Xeon).", "r²SCAN relaxation of the glass in the DFT code, 6 runs (95 atoms): 360 to 1,036 s each on 16 vCPUs (Intel Xeon).", "levels of the glass in the DFT code, once with HSE06 and twice with dielectric-dependent PBE0, 6 runs (95 atoms): 427 to 945 s each on 16 vCPUs (Intel Xeon).", "melt and quench of the insulator on the channel with PET-MAD, 10 runs (277 atoms): 819 to 1,405 s each on 16 vCPUs (AMD EPYC, Intel Xeon).", "r²SCAN relaxation of the stack in the DFT code, 10 runs (367 atoms): 796 to 1,752 s each on 16 vCPUs (Intel Xeon)."]}